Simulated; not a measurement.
{"formula": "NiSO4·H2O", "space_group": "C2/c", "property": "magnetic order and moments", "units": {"net spin moment": "μB per formula unit", "spin moment of Ni": "μB"}, "notes": ["An atom's calculated moment is the spin within a sphere whose radius is about 0.4 of its shortest bond. That isn't what is measured: in an ionic crystal it leaves out part of the ion's spin, a tenth in one test. So no difference from a measured moment is worked out.", "The measured volume is a single paper's, mostly at room temperature, and other papers' can differ from it by 1 or 2%.", "A ground state's magnetic order is among collinear orders.", "A ground state's net spin moment is of the spins alone.", "A ground state's spin moment of Ni is of the spin within an atomic sphere.", "A hybrid's magnetic order is among a few collinear orders from r²SCAN's search.", "The starting structure is a measured one from the Crystallography Open Database, with 18 atoms in the primitive cell.", "The ground states with a U are in r²SCAN+U (U = 2.4 eV on Ni) and PBE+U (U = 6.2 eV on Ni).", "Each ground state has the lowest of a few collinear magnetic orders, which needn't be the real crystal's.", "A method without structure_from relaxed the crystal itself. Its time sums all of its runs on this crystal, with any search of magnetic orders. A method with structure_from starts from that ground state, whose runs its time leaves out, and so does one with relaxed_again_from, which then relaxes the crystal by its own method. Runs on elements and free atoms, which many crystals share, are mostly left out too. Machines differ, so like runs' times can differ severalfold. K-points are counted before symmetry."], "calculated": {"the local density approximation": [{"method": "LDA", "program": "our DFT code", "qualified_as": {"net spin moment": "in its own antiferromagnetic order"}, "values": {"magnetic order": "antiferromagnetic", "net spin moment": 0.0, "spin moment of Ni": 1.52}, "volume_above_measured_percent": -6.5, "vCPU_hours": 1.5, "longest_run": "Our DFT code, LDA single point (36 atoms, 144 k-points, spin-polarised): 56 s on 16 vCPUs (Intel Xeon)"}], "GGAs": [{"method": "AM05", "program": "VASP 6.6.1", "qualified_as": {"net spin moment": "in its own antiferromagnetic order"}, "values": {"magnetic order": "antiferromagnetic", "net spin moment": 0.0, "spin moment of Ni": 1.56}, "volume_above_measured_percent": 0.6}, {"method": "BLYP", "program": "our DFT code", "qualified_as": {"net spin moment": "in its own antiferromagnetic order"}, "values": {"magnetic order": "antiferromagnetic", "net spin moment": 0.0, "spin moment of Ni": 1.6}, "volume_above_measured_percent": 8.6, "vCPU_hours": 0.91, "longest_run": "Our DFT code, BLYP single point (36 atoms, 120 k-points, spin-polarised): 36 s on 16 vCPUs (Intel Xeon)"}, {"method": "PBE", "program": "our DFT code", "qualified_as": {"net spin moment": "in its own antiferromagnetic order"}, "values": {"magnetic order": "antiferromagnetic", "net spin moment": 0.0, "spin moment of Ni": 1.6}, "volume_above_measured_percent": 4.6, "vCPU_hours": 0.8, "longest_run": "Our DFT code, PBE single point with band energies (36 atoms, 120 k-points, bands at 45 k-points, spin-polarised): 32 s on 16 vCPUs (Intel Xeon)"}, {"method": "PBEsol", "program": "our DFT code", "qualified_as": {"net spin moment": "in its own antiferromagnetic order"}, "values": {"magnetic order": "antiferromagnetic", "net spin moment": 0.0, "spin moment of Ni": 1.57}, "volume_above_measured_percent": -1.2, "vCPU_hours": 1.2, "longest_run": "Our DFT code, PBEsol single point with band energies (36 atoms, 150 k-points, bands at 114 k-points, spin-polarised): 58 s on 16 vCPUs (Intel Xeon)"}, {"method": "revPBE", "program": "our DFT code", "qualified_as": {"net spin moment": "in its own antiferromagnetic order"}, "values": {"magnetic order": "antiferromagnetic", "net spin moment": 0.0, "spin moment of Ni": 1.61}, "volume_above_measured_percent": 9.3, "vCPU_hours": 0.85, "longest_run": "Our DFT code, revPBE single point with band energies (36 atoms, 120 k-points, bands at 75 k-points, spin-polarised): 53 s on 16 vCPUs (Intel Xeon)"}, {"method": "RPBE", "program": "our DFT code", "qualified_as": {"net spin moment": "in its own antiferromagnetic order"}, "values": {"magnetic order": "antiferromagnetic", "net spin moment": 0.0, "spin moment of Ni": 1.62}, "volume_above_measured_percent": 10.8, "vCPU_hours": 0.91, "longest_run": "Our DFT code, RPBE single point with band energies (36 atoms, 120 k-points, bands at 77 k-points, spin-polarised): 38 s on 16 vCPUs (Intel Xeon)"}], "GGAs with dispersion forces": [{"method": "BEEF-vdW", "program": "VASP 6.6.1", "qualified_as": {"net spin moment": "in its own antiferromagnetic order"}, "values": {"magnetic order": "antiferromagnetic", "net spin moment": 0.0, "spin moment of Ni": 1.63}, "volume_above_measured_percent": 6.3}, {"method": "optB86b-vdW", "program": "VASP 6.6.1", "qualified_as": {"net spin moment": "in its own antiferromagnetic order"}, "values": {"magnetic order": "antiferromagnetic", "net spin moment": 0.0, "spin moment of Ni": 1.59}, "volume_above_measured_percent": -0.4}, {"method": "optB88-vdW", "program": "VASP 6.6.1", "qualified_as": {"net spin moment": "in its own antiferromagnetic order"}, "values": {"magnetic order": "antiferromagnetic", "net spin moment": 0.0, "spin moment of Ni": 1.59}, "volume_above_measured_percent": 0.5}, {"method": "PBE+D3", "program": "our DFT code", "qualified_as": {"net spin moment": "in its own antiferromagnetic order"}, "caution": "Some of these results are doubtful; see the notes after them.", "values": {"magnetic order": "antiferromagnetic", "net spin moment": 0.0, "spin moment of Ni": 1.59}, "volume_above_measured_percent": 0.9, "vCPU_hours": 0.97, "longest_run": "Our DFT code, PBE+D3 single point with band energies (36 atoms, 120 k-points, bands at 76 k-points, spin-polarised): 49 s on 16 vCPUs (Intel Xeon)", "notes_on_the_results": {"notes": ["D3's coefficients change steeply with this crystal's size, which may have given it a false cell, energy, modulus or magnetic order."]}}, {"method": "rev-vdW-DF2", "program": "VASP 6.6.1", "qualified_as": {"net spin moment": "in its own antiferromagnetic order"}, "values": {"magnetic order": "antiferromagnetic", "net spin moment": 0.0, "spin moment of Ni": 1.58}, "volume_above_measured_percent": 0.1}, {"method": "revPBE+D3", "program": "our DFT code", "qualified_as": {"net spin moment": "in its own antiferromagnetic order"}, "caution": "Some of these results are doubtful; see the notes after them.", "values": {"magnetic order": "antiferromagnetic", "net spin moment": 0.0, "spin moment of Ni": 1.61}, "volume_above_measured_percent": 2.9, "vCPU_hours": 0.95, "longest_run": "Our DFT code, revPBE+D3 single point with band energies (36 atoms, 120 k-points, bands at 115 k-points, spin-polarised): 65 s on 16 vCPUs (Intel Xeon)", "notes_on_the_results": {"notes": ["D3's coefficients change steeply with this crystal's size, which may have given it a false cell, energy, modulus or magnetic order."]}}, {"method": "rVV10", "program": "VASP 6.6.1", "qualified_as": {"net spin moment": "in its own antiferromagnetic order"}, "values": {"magnetic order": "antiferromagnetic", "net spin moment": 0.0, "spin moment of Ni": 1.6}, "volume_above_measured_percent": 1.8}, {"method": "vdW-DF-cx", "program": "VASP 6.6.1", "qualified_as": {"net spin moment": "in its own antiferromagnetic order"}, "values": {"magnetic order": "antiferromagnetic", "net spin moment": 0.0, "spin moment of Ni": 1.58}, "volume_above_measured_percent": -0.8}, {"method": "vdW-DF2", "program": "VASP 6.6.1", "qualified_as": {"net spin moment": "in its own antiferromagnetic order"}, "values": {"magnetic order": "antiferromagnetic", "net spin moment": 0.0, "spin moment of Ni": 1.61}, "volume_above_measured_percent": 7.3}, {"method": "vdW-DF3-opt2", "program": "VASP 6.6.1", "qualified_as": {"net spin moment": "in its own antiferromagnetic order"}, "values": {"magnetic order": "antiferromagnetic", "net spin moment": 0.0, "spin moment of Ni": 1.58}, "volume_above_measured_percent": -0.8}], "meta-GGAs": [{"method": "LAK", "program": "VASP 6.6.1", "qualified_as": {"net spin moment": "in its own antiferromagnetic order"}, "values": {"magnetic order": "antiferromagnetic", "net spin moment": 0.0, "spin moment of Ni": 1.73}, "volume_above_measured_percent": 1.5}, {"method": "MS2", "program": "VASP 6.6.1", "qualified_as": {"net spin moment": "in its own antiferromagnetic order"}, "values": {"magnetic order": "antiferromagnetic", "net spin moment": 0.0, "spin moment of Ni": 1.68}, "volume_above_measured_percent": 0.6}, {"method": "revTPSS", "program": "VASP 6.6.1", "qualified_as": {"net spin moment": "in its own antiferromagnetic order"}, "values": {"magnetic order": "antiferromagnetic", "net spin moment": 0.0, "spin moment of Ni": 1.64}, "volume_above_measured_percent": 2.5}, {"method": "r²SCAN", "program": "our DFT code", "qualified_as": {"net spin moment": "in its own antiferromagnetic order"}, "values": {"magnetic order": "antiferromagnetic", "net spin moment": 0.0, "spin moment of Ni": 1.69}, "volume_above_measured_percent": 0.0, "vCPU_hours": 0.85, "longest_run": "Our DFT code, r²SCAN single point with band energies (36 atoms, 120 k-points, bands at 75 k-points, spin-polarised): 35 s on 16 vCPUs (AMD EPYC)"}, {"method": "r²SCAN", "program": "VASP 6.6.1", "qualified_as": {"magnetic order": "undecided"}, "values": {"magnetic order": "ferromagnetic", "net spin moment": 2.0, "spin moment of Ni": 1.7}, "volume_above_measured_percent": -0.2}, {"method": "r²SCAN+D3", "program": "our DFT code", "qualified_as": {"net spin moment": "in its own antiferromagnetic order"}, "values": {"magnetic order": "antiferromagnetic", "net spin moment": 0.0, "spin moment of Ni": 1.69}, "volume_above_measured_percent": -1.6, "vCPU_hours": 1.2, "longest_run": "Our DFT code, r²SCAN+D3 single point with band energies (36 atoms, 120 k-points, bands at 75 k-points, spin-polarised): 48 s on 16 vCPUs (Intel Xeon)"}, {"method": "r²SCAN+D4", "program": "our DFT code", "qualified_as": {"net spin moment": "in its own antiferromagnetic order"}, "values": {"magnetic order": "antiferromagnetic", "net spin moment": 0.0, "spin moment of Ni": 1.69}, "volume_above_measured_percent": -1.5, "vCPU_hours": 1.3, "longest_run": "Our DFT code, r²SCAN+D4 single point with band energies (36 atoms, 120 k-points, bands at 75 k-points, spin-polarised): 73 s on 16 vCPUs (Intel Xeon)"}, {"method": "r²SCAN+rVV10", "program": "our DFT code", "qualified_as": {"net spin moment": "in its own antiferromagnetic order"}, "values": {"magnetic order": "antiferromagnetic", "net spin moment": 0.0, "spin moment of Ni": 1.69}, "volume_above_measured_percent": -2.1, "vCPU_hours": 1.5, "longest_run": "Our DFT code, r²SCAN+rVV10 single point with band energies (36 atoms, 120 k-points, bands at 33 k-points, spin-polarised): 51 s on 16 vCPUs (Intel Xeon)"}], "functionals with a Hubbard U": [{"method": "PBE+U", "program": "our DFT code", "qualified_as": {"net spin moment": "in its own antiferromagnetic order"}, "values": {"magnetic order": "antiferromagnetic", "net spin moment": 0.0, "spin moment of Ni": 1.75}, "volume_above_measured_percent": 6.6, "vCPU_hours": 1.2, "longest_run": "Our DFT code, PBE+U single point with band energies (36 atoms, 120 k-points, bands at 30 k-points, spin-polarised): 78 s on 16 vCPUs (Intel Xeon)"}, {"method": "r²SCAN+U", "program": "our DFT code", "qualified_as": {"net spin moment": "in its own antiferromagnetic order"}, "values": {"magnetic order": "antiferromagnetic", "net spin moment": 0.0, "spin moment of Ni": 1.73}, "volume_above_measured_percent": 0.7, "vCPU_hours": 0.98, "longest_run": "Our DFT code, r²SCAN+U single point with band energies (36 atoms, 120 k-points, bands at 75 k-points, spin-polarised): 36 s on 16 vCPUs (AMD EPYC)"}], "hybrid functionals": [{"method": "B3LYP", "program": "our DFT code", "qualified_as": {"net spin moment": "in its own antiferromagnetic order"}, "values": {"magnetic order": "antiferromagnetic", "net spin moment": 0.0, "spin moment of Ni": 1.73}, "volume_above_measured_percent": 5.1, "vCPU_hours": 4.4, "longest_run": "Our DFT code, B3LYP single point with band energies (36 atoms, 20 k-points, bands at 3 k-points, spin-polarised): 3.0 min on 16 vCPUs (Intel Xeon)"}, {"method": "HSE06", "program": "our DFT code", "qualified_as": {"net spin moment": "in its own antiferromagnetic order"}, "values": {"magnetic order": "antiferromagnetic", "net spin moment": 0.0, "spin moment of Ni": 1.75}, "volume_above_measured_percent": 2.4, "vCPU_hours": 4.2, "longest_run": "Our DFT code, HSE06 single point (36 atoms, 12 k-points, spin-polarised): 4.0 min on 16 vCPUs (AMD EPYC)"}, {"method": "HSE06+D3", "program": "our DFT code", "qualified_as": {"net spin moment": "in its own antiferromagnetic order"}, "caution": "Some of these results are doubtful; see the notes after them.", "values": {"magnetic order": "antiferromagnetic", "net spin moment": 0.0, "spin moment of Ni": 1.74}, "volume_above_measured_percent": -1.0, "vCPU_hours": 4.6, "longest_run": "Our DFT code, HSE06+D3 single point (36 atoms, 12 k-points, spin-polarised): 4.9 min on 16 vCPUs (Intel Xeon)", "notes_on_the_results": {"notes": ["D3's coefficients change steeply with this crystal's size, which may have given it a false cell, energy, modulus or magnetic order."]}}, {"method": "HSEsol", "program": "our DFT code", "qualified_as": {"net spin moment": "in its own antiferromagnetic order"}, "values": {"magnetic order": "antiferromagnetic", "net spin moment": 0.0, "spin moment of Ni": 1.73}, "volume_above_measured_percent": -1.7, "vCPU_hours": 13, "longest_run": "Our DFT code, HSEsol relaxation (36 atoms, 12 k-points, spin-polarised, 6 steps): 23 min on 16 vCPUs (Intel Xeon)"}, {"method": "PBE0", "program": "our DFT code", "qualified_as": {"net spin moment": "in its own antiferromagnetic order"}, "values": {"magnetic order": "antiferromagnetic", "net spin moment": 0.0, "spin moment of Ni": 1.75}, "volume_above_measured_percent": 2.2, "vCPU_hours": 4.8, "longest_run": "Our DFT code, PBE0 relaxation (36 atoms, 12 k-points, spin-polarised, 7 steps): 3.7 min on 16 vCPUs (Intel Xeon)"}, {"method": "r²SCAN0", "program": "our DFT code", "qualified_as": {"net spin moment": "in its own antiferromagnetic order"}, "values": {"magnetic order": "antiferromagnetic", "net spin moment": 0.0, "spin moment of Ni": 1.77}, "volume_above_measured_percent": -0.5, "vCPU_hours": 4.2, "longest_run": "Our DFT code, r²SCAN0 single point (36 atoms, 12 k-points, spin-polarised): 4.7 min on 16 vCPUs (Intel Xeon)"}, {"method": "r²SCANh", "program": "our DFT code", "qualified_as": {"net spin moment": "in its own antiferromagnetic order"}, "values": {"magnetic order": "antiferromagnetic", "net spin moment": 0.0, "spin moment of Ni": 1.73}, "volume_above_measured_percent": -0.2, "vCPU_hours": 3.6, "longest_run": "Our DFT code, r²SCANh single point (36 atoms, 12 k-points, spin-polarised): 3.2 min on 16 vCPUs (Intel Xeon)"}]}, "without_a_value": [{"methods": ["SCAN in VASP"], "why": "Our set-up doesn't run it."}, {"methods": ["OFR2 in VASP"], "why": "Our set-up doesn't run it."}]}